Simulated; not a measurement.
{"formula": "C11H17N5S2", "space_group": "P-1", "property": "effective masses", "method": {"name": "r²SCAN+rVV10 without spin–orbit coupling or phonons, as the bare bands' conductivity masses, averaged over each edge's carriers at 300 K", "program": "The DFT code and BoltzTraP2 26.3.1"}, "notes": ["A carrier's mass is the harmonic mean over directions.", "The distance to the next band is the least at one k-point, among the states within 0.1 eV of the edge.", "A density-of-states mass gives the effective density of states at 300 K, and can lie under the conductivity mass where a band isn't parabolic.", "Coordinates of k are in the reciprocal axes of the conventional cell.", "The remaining notes are on the crystal's structure and ground state.", "In a crystal of molecules, the gap in r²SCAN+rVV10 was typically 35 to 45% narrower than by G₀W₀ in our tests."], "structure": {"cell": {"a": 7.833, "b": 8.142, "c": 11.668, "alpha": 86.84, "beta": 77.69, "gamma": 65.51}, "sites": [["C", "2i", 0.1149, 0.1334, 0.1319], ["C", "2i", 0.1225, 0.5034, 0.1888], ["C", "2i", 0.125, 0.2815, 0.0493], ["C", "2i", 0.1547, 0.6752, 0.18], ["C", "2i", 0.2172, 0.9095, 0.4066], ["C", "2i", 0.2456, 0.4611, 0.5159], ["C", "2i", 0.2551, 0.2751, 0.5288], ["C", "2i", 0.288, 0.0016, 0.588], ["C", "2i", 0.2981, 0.1595, 0.6216], ["C", "2i", 0.3644, 0.7816, 0.7307], ["C", "2i", 0.3668, 0.6082, 0.7628], ["H", "2i", 0.0298, 0.4643, 0.8031], ["H", "2i", -0.02, 0.38, 0.0458], ["H", "2i", 0.0511, 0.1875, 0.222], ["H", "2i", 0.026, 0.0743, 0.1055], ["H", "2i", 0.0691, 0.7623, 0.2576], ["H", "2i", 0.1097, 0.7484, 0.1028], ["H", "2i", 0.191, 0.8063, 0.461], ["H", "2i", 0.1209, 0.5586, 0.5755], ["H", "2i", 0.1645, 0.4293, 0.2669], ["H", "2i", 0.096, 0.985, 0.3658], ["H", "2i", 0.1984, 0.2262, 0.9604], ["H", "2i", 0.2348, 0.5033, 0.4264], ["H", "2i", 0.2569, 0.0254, 0.1302], ["H", "2i", 0.3047, 0.648, 0.174], ["H", "2i", 0.3296, 0.1878, 0.7017], ["H", "2i", 0.3464, 0.846, 0.3384], ["H", "2i", 0.3731, 0.4676, 0.535], ["N", "2i", 0.2203, 0.1963, 0.4433], ["N", "2i", 0.2239, 0.3837, 0.0836], ["N", "2i", 0.2388, 0.0333, 0.4803], ["N", "2i", 0.309, 0.8396, 0.6342], ["N", "2i", 0.3627, 0.4696, 0.7859], ["S", "2i", 0.4229, 0.8968, 0.8298], ["S", "2i", 0.4589, 0.2992, 0.0476]], "relaxed_in": "r²SCAN+rVV10", "starting_structure": "a measured one from the Crystallography Open Database"}, "values": {"electron_mass_mₑ": 10, "electron_masses_by_direction_mₑ": {"at 4° from a": 5.3, "at 12° from the normal to the ac plane": 14, "at 9° from the normal to the ab plane": 33}, "electron_density_of_states_mass_mₑ": 8.3, "effective_density_of_conduction_states_at_300_K_per_cm3": 6e+20, "conduction_bottom_at": "near k = (0.01, 0.35, −0.3)", "distance_to_the_next_conduction_band_eV": 0.01, "hole_mass_mₑ": 6.9, "hole_masses_by_direction_mₑ": {"at 17° from [1−10]": 2.9, "at 10° from [111]": 15, "at 10° from [10−1]": 45}, "hole_density_of_states_mass_mₑ": 7.8, "effective_density_of_valence_states_at_300_K_per_cm3": 5.5e+20, "valence_top_at": "Γ", "distance_to_the_next_valence_band_eV": 0.0}, "ground_state": {"method": "r²SCAN+rVV10", "program": "dft", "energy_above_hull_meV_per_atom": 237, "magnetic_order": "none"}, "notes_on_the_results": {"on_the_method": {"known_error": "We have no test on crystals of molecules or on bands as narrow as its electrons' and holes', whose masses depend strongly on the functional, and whose real carriers often hop as small polarons."}}, "run_times": {"this_property": ["r²SCAN+rVV10 single point with band energies, 6 runs (70 atoms, 18 k-points): from 8 s (bands at 1 k-point) to 93 s (bands at 320 k-points) on 16 vCPUs, summing to 4.9 min.", "BoltzTraP2, band interpolation and Boltzmann transport (70 atoms, 6 bands, 406 irreducible k-points): 4 s on 4 vCPUs (Intel Xeon).", "Together these used 79 vCPU-minutes."]}}